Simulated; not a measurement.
{"series": "Ions by the loss of NHMe from GaMeₙ(NHMe), in the gas", "what_changes": "the number of Me ligands, n", "about": "These values are gathered from the members' own records, and the series may have further members that aren't given here. A pair of members is compared in the methods that have both. The methods disagree on it if two put it in opposite orders, each by more than any stated margin, and it's otherwise too close to tell if one is within that margin. Signs are counted likewise. A percentage is null where the mean size is within the margin. Agreement between methods doesn't show that they're right.", "quantities": [{"quantity": "the threshold at 0 K of dissociative attachment, with the electron on what is lost, in eV", "methods_and_checks": ["A threshold is the least energy that an electron has to bring for the parts at rest, with no barrier or resonance calculated, and a negative one means that the step gives out energy. Single points in PySCF, in a triple-zeta basis with diffuse functions (quadruple zeta for CCSD(T)), on ωB97X-D3(BJ) structures, with a shared spin–orbit shift and, unless the value is vertical, zero-point energy. A member may never have been made. Each ion has the lowest form that any start reached. Other isomers weren't searched for, and may lie lower. Thresholds of attachment aren't checked against measurements."], "members": [{"member": "e⁻ + Ga(NHMe) → Ga + NHMe⁻", "ωB97M-V": 2.92, "PBE0-D3(BJ)": 2.96, "r²SCAN-D4": 2.96, "B2GP-PLYP-D3(BJ)": 3.03, "CCSD(T)": 2.95}, {"member": "e⁻ + GaMe(NHMe) → GaMe + NHMe⁻", "ωB97M-V": 1.35, "PBE0-D3(BJ)": 1.53, "r²SCAN-D4": 1.6, "B2GP-PLYP-D3(BJ)": 1.51, "CCSD(T)": 1.4}, {"member": "e⁻ + GaMe2(NHMe) → GaMe2 + NHMe⁻", "ωB97M-V": 3.27, "PBE0-D3(BJ)": 3.25, "r²SCAN-D4": 3.19, "B2GP-PLYP-D3(BJ)": 3.34, "CCSD(T)": 3.36}], "agreement": {"margin": 0.05, "all methods": {"on_each_member's_sign": {"agree": 3, "disagree": 0}, "on_each_pair's_order": {"agree": 3, "disagree": 0}}, "PBE0-D3(BJ) against ωB97M-V": {"on_each_member's_sign": {"agree": 3, "disagree": 0}, "on_each_pair's_order": {"agree": 3, "disagree": 0}, "mean_difference": 0.0667, "mean_absolute_difference_as_percent_of_the_mean_size": 3.2, "mean_absolute_difference_in_changes_between_members_as_percent_of_their_mean_size": 10.4}, "r²SCAN-D4 against ωB97M-V": {"on_each_member's_sign": {"agree": 3, "disagree": 0}, "on_each_pair's_order": {"agree": 3, "disagree": 0}, "mean_difference": 0.07, "mean_absolute_difference_as_percent_of_the_mean_size": 4.9, "mean_absolute_difference_in_changes_between_members_as_percent_of_their_mean_size": 17.2}, "B2GP-PLYP-D3(BJ) against ωB97M-V": {"on_each_member's_sign": {"agree": 3, "disagree": 0}, "on_each_pair's_order": {"agree": 3, "disagree": 0}, "mean_difference": 0.113, "mean_absolute_difference_as_percent_of_the_mean_size": 4.5, "mean_absolute_difference_in_changes_between_members_as_percent_of_their_mean_size": 4.7}, "CCSD(T) against ωB97M-V": {"on_each_member's_sign": {"agree": 3, "disagree": 0}, "on_each_pair's_order": {"agree": 3, "disagree": 0}, "mean_difference": 0.0567, "mean_absolute_difference_as_percent_of_the_mean_size": 2.3, "mean_absolute_difference_in_changes_between_members_as_percent_of_their_mean_size": 3.1}}}, {"quantity": "the threshold at 0 K of dissociative ionisation, in eV", "methods_and_checks": ["A threshold is the least energy that an electron has to bring for the parts at rest, with no barrier or resonance calculated, and a negative one means that the step gives out energy. Single points in PySCF, in a triple-zeta basis with diffuse functions (quadruple zeta for CCSD(T)), on ωB97X-D3(BJ) structures, with a shared spin–orbit shift and, unless the value is vertical, zero-point energy. A member may never have been made. Each ion has the lowest form that any start reached. Other isomers weren't searched for, and may lie lower. The check that follows covers only the members that are marked as within it. On 16 measured thresholds of dissociative ionisation (of halomethanes, three hydrides and three carbonyls), ωB97M-V is off by a mean of 0.25 eV (2.1%), which passes the limit of 3% that was set beforehand, as do its trends."], "members": [{"member": "e⁻ + Ga(NHMe) → Ga⁺ + NHMe + 2 e⁻", "ωB97M-V": 9.22, "PBE0-D3(BJ)": 9.27, "r²SCAN-D4": 9.37, "B2GP-PLYP-D3(BJ)": 9.34, "CCSD(T)": 9.36}, {"member": "e⁻ + GaMe(NHMe) → GaMe⁺ + NHMe + 2 e⁻", "ωB97M-V": 9.55, "PBE0-D3(BJ)": 9.52, "r²SCAN-D4": 9.57, "B2GP-PLYP-D3(BJ)": 9.63, "CCSD(T)": 9.73}, {"member": "e⁻ + GaMe2(NHMe) → GaMe2⁺ + NHMe + 2 e⁻", "ωB97M-V": 9.54, "PBE0-D3(BJ)": 9.43, "r²SCAN-D4": 9.45, "B2GP-PLYP-D3(BJ)": 9.58, "CCSD(T)": 9.75}], "agreement": {"margin": 0.05, "all methods": {"on_each_member's_sign": {"agree": 3, "disagree": 0}, "on_each_pair's_order": {"agree": 2, "disagree": 0, "too_close_to_tell": 1}}, "PBE0-D3(BJ) against ωB97M-V": {"on_each_member's_sign": {"agree": 3, "disagree": 0}, "on_each_pair's_order": {"agree": 2, "disagree": 0, "too_close_to_tell": 1}, "mean_difference": -0.03, "mean_absolute_difference_as_percent_of_the_mean_size": 0.7, "mean_absolute_difference_in_changes_between_members_as_percent_of_their_mean_size": 48.5}, "r²SCAN-D4 against ωB97M-V": {"on_each_member's_sign": {"agree": 3, "disagree": 0}, "on_each_pair's_order": {"agree": 2, "disagree": 0, "too_close_to_tell": 1}, "mean_difference": 0.0267, "mean_absolute_difference_as_percent_of_the_mean_size": 0.9, "mean_absolute_difference_in_changes_between_members_as_percent_of_their_mean_size": 72.7}, "B2GP-PLYP-D3(BJ) against ωB97M-V": {"on_each_member's_sign": {"agree": 3, "disagree": 0}, "on_each_pair's_order": {"agree": 2, "disagree": 0, "too_close_to_tell": 1}, "mean_difference": 0.08, "mean_absolute_difference_as_percent_of_the_mean_size": 0.8, "mean_absolute_difference_in_changes_between_members_as_percent_of_their_mean_size": 24.2}, "CCSD(T) against ωB97M-V": {"on_each_member's_sign": {"agree": 3, "disagree": 0}, "on_each_pair's_order": {"agree": 2, "disagree": 0, "too_close_to_tell": 1}, "mean_difference": 0.177, "mean_absolute_difference_as_percent_of_the_mean_size": 1.9, "mean_absolute_difference_in_changes_between_members_as_percent_of_their_mean_size": 21.2}}}, {"quantity": "the threshold at 0 K of dissociative attachment, with the electron on what remains, in eV", "methods_and_checks": ["A threshold is the least energy that an electron has to bring for the parts at rest, with no barrier or resonance calculated, and a negative one means that the step gives out energy. Single points in PySCF, in a triple-zeta basis with diffuse functions (quadruple zeta for CCSD(T)), on ωB97X-D3(BJ) structures, with a shared spin–orbit shift and, unless the value is vertical, zero-point energy. A member may never have been made. Each ion has the lowest form that any start reached. Other isomers weren't searched for, and may lie lower. Thresholds of attachment aren't checked against measurements."], "members": [{"member": "e⁻ + Ga(NHMe) → Ga⁻ + NHMe", "note": "One determinant may give only part of the spin–orbit lowering of the free Ga⁻, so thresholds that produce it may be too high.", "ωB97M-V": 3.13, "PBE0-D3(BJ)": 2.9, "r²SCAN-D4": 2.79, "B2GP-PLYP-D3(BJ)": 3.22, "CCSD(T)": 3.14}, {"member": "e⁻ + GaMe2(NHMe) → GaMe2⁻ + NHMe", "ωB97M-V": 2.68, "PBE0-D3(BJ)": 2.64, "r²SCAN-D4": 2.56, "B2GP-PLYP-D3(BJ)": 2.77, "CCSD(T)": 2.74}], "agreement": {"margin": 0.05, "all methods": {"on_each_member's_sign": {"agree": 2, "disagree": 0}, "on_each_pair's_order": {"agree": 1, "disagree": 0}}, "PBE0-D3(BJ) against ωB97M-V": {"on_each_member's_sign": {"agree": 2, "disagree": 0}, "on_each_pair's_order": {"agree": 1, "disagree": 0}, "mean_difference": -0.135, "mean_absolute_difference_as_percent_of_the_mean_size": 4.6, "mean_absolute_difference_in_changes_between_members_as_percent_of_their_mean_size": 42.2}, "r²SCAN-D4 against ωB97M-V": {"on_each_member's_sign": {"agree": 2, "disagree": 0}, "on_each_pair's_order": {"agree": 1, "disagree": 0}, "mean_difference": -0.23, "mean_absolute_difference_as_percent_of_the_mean_size": 7.9, "mean_absolute_difference_in_changes_between_members_as_percent_of_their_mean_size": 48.9}, "B2GP-PLYP-D3(BJ) against ωB97M-V": {"on_each_member's_sign": {"agree": 2, "disagree": 0}, "on_each_pair's_order": {"agree": 1, "disagree": 0}, "mean_difference": 0.09, "mean_absolute_difference_as_percent_of_the_mean_size": 3.1, "mean_absolute_difference_in_changes_between_members_as_percent_of_their_mean_size": 0.0}, "CCSD(T) against ωB97M-V": {"on_each_member's_sign": {"agree": 2, "disagree": 0}, "on_each_pair's_order": {"agree": 1, "disagree": 0}, "mean_difference": 0.035, "mean_absolute_difference_as_percent_of_the_mean_size": 1.2, "mean_absolute_difference_in_changes_between_members_as_percent_of_their_mean_size": 11.1}}}]}